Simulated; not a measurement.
{"formula": "AgIn0.375Ga0.625Se2", "space_group": "I-42d", "property": "random alloy", "of": {"alloy": "AgIn1-xGaxSe2", "x": 0.625}, "method": {"name": "r²SCAN+rVV10 on a special quasirandom cell of 96 atoms, at 0 K and without the entropy of mixing; the gap is HSE06's without spin–orbit coupling, self-consistent on one k-point, plus what a dense mesh adds in the end members, and with degenerate band edges averaged", "program": "The DFT code, and icet 4.0 for the arrangement", "known_error": "In our tests on 14 alloys of tetrahedral semiconductors, the gap (with spin–orbit coupling, where that was calculated) was on average 0.2 eV narrower than the measured one (mostly at low temperature); outside the nitrides the bowing was on average 0.1 eV off, and usually too small; and six alloys' interaction parameters lay on average 0.03 eV from those fitted to phase diagrams, usually above."}, "notes": ["The gap with spin–orbit coupling is HSE06's, less the 0.04 eV that the coupling takes from the end members' gaps in r²SCAN+rVV10, in proportion.", "The distances are means over each shared site's 4 nearest atoms.", "The formation energy is relative to fcc Ag, α-Ga, fcc In and trigonal Se."], "structure": {"cell": {"a": 6.035, "c": 11.242}, "sites": [["Ag", "4a", 0, 0, 0], [{"In": 0.375, "Ga": 0.625}, "4b", 0, 0, 0.5], ["Se", "8d", 0.2713, 0.25, 0.125]], "relaxed_in": "r²SCAN+rVV10", "starting_structure": "one between the relaxed AgInSe2 and AgGaSe2, both begun in the structure of AgInSe2, which is a measured one from the Crystallography Open Database"}, "values": {"band_gap_eV": 1.22, "band_gap_with_spin_orbit_eV": 1.18, "gap_type": "direct", "valence_top_at": "Γ", "conduction_bottom_at": "Γ", "bowing_at_this_x_eV": 0.12, "end_members_gaps_in_this_structure_eV": {"AgInSe2": 0.93, "AgGaSe2": 1.44}, "mixing_energy_meV_per_atom": 3.0, "interaction_parameter_eV_per_shared_site": 0.051, "formation_energy_eV_per_atom": -0.506, "density_g_per_cm3": 5.72, "volume_Å3_per_atom": 25.59, "volume_above_vegards_law_percent": -0.1, "mean_nearest_neighbour_distances_Å": {"In–Se": 2.59, "Ga–Se": 2.42}}, "ground_state": {"method": "r²SCAN+rVV10", "program": "dft", "energy_above_hull_meV_per_atom": 3}, "notes_on_the_results": {"notes": ["The structure is the supercell's average, in AgInSe2's symmetry, and the atoms lie up to 0.24 Å from its sites. A learned potential took the relaxation's first steps, and DFT finished it."]}, "run_times": {"this_property": ["r²SCAN+rVV10 single point, 5 runs (8 atoms): from 6 s (75 k-points, spin-polarised, light settings) to 20 s (200 k-points) on 4 vCPUs, summing to 59 s.", "r²SCAN+rVV10 relaxation (8 atoms, 75 k-points, 5 steps): 15 s on 4 vCPUs (Intel Xeon 6975P-C).", "r²SCAN+rVV10 single point with band energies, 3 runs (8 atoms, 5×5×5 k-mesh): from 12 s to 35 s (both of those: bands at 3 k-points) on 4 vCPUs, summing to 62 s.", "The learned potential PET-MAD, first guess at the structure, which DFT may not use (8 atoms): 15 s on 4 vCPUs (AMD EPYC).", "r²SCAN+rVV10 single point, 7 runs (8 atoms): from 11 s (75 k-points, spin-polarised) to 14 s (96 k-points) on 4 vCPUs (AMD EPYC), summing to 89 s.", "r²SCAN+rVV10 relaxation, 2 runs (8 atoms): 11 s (75 k-points, 4 steps) and 18 s (5×5×5 k-mesh, 5 steps) on 4 vCPUs (AMD EPYC).", "r²SCAN+rVV10 relaxation (96 atoms, 2×2×2 k-mesh, 4 steps): 2.6 min on 16 vCPUs (AMD EPYC).", "r²SCAN+rVV10 single point with band energies, 4 runs (8 atoms): from 8 s (12 k-points, bands at 3 k-points) to 18 s (147 k-points, bands at 70 k-points) on 4 vCPUs (AMD EPYC), summing to 46 s.", "r²SCAN+rVV10 single point with band energies (96 atoms, 1 k-point, bands at 1 k-point): 28 s on 16 vCPUs (AMD EPYC).", "The learned potential PET-MAD, relaxations of the shaken end members, with the choice of their supercell (96 atoms): 3.3 min on 4 vCPUs (AMD EPYC).", "HSE06 single point with band energies, 4 runs (8 atoms, bands at 3 k-points): from 22 s (12 k-points) to 28 s (75 k-points) on 16 vCPUs (AMD EPYC), summing to 1.7 min.", "icet and the learned potential PET-MAD, search for a special quasirandom structure, and its relaxation to start DFT from (96 atoms): 53 s on 4 vCPUs (AMD EPYC).", "r²SCAN+rVV10+SOC single point with band energies, 2 runs (8 atoms, 12 k-points, bands at 3 k-points): 23 to 26 s each on 4 vCPUs (AMD EPYC).", "HSE06 single point with unfolded bands (96 atoms, 1 k-point, bands at 1 k-point): 28 min on 32 vCPUs (AMD EPYC).", "Together these used 17 vCPU-hours.", "Its runs, timed or not, include those on its pure end members."]}}